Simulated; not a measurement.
{"material": "amorphous Al₄₀Zn₃₄In₂₆ oxide", "nominal_atomic_percent": {"Al": 17.17, "In": 11.16, "O": 57.08, "Zn": 14.59}, "how_its_cells_were_made": "The learned potential PET-MAD-S 1.6 cooled 6 melts of about 99 atoms (starting temperature 3100 to 3600 K) at 69 to 79 K/ps, with its pressure corrected to DFT's, to 45% of their starting temperature, and then to 300 K in a few ps. VASP, in r²SCAN+rVV10 without spin, then relaxed each glass's atoms and volume at 0 K. Springs kept the hot anions from pairing. So fast a quench leaves more disorder than a real glass has, and the composition may really crystallise or unmix.", "cell": "Number 5 of 6. One cell's values scatter about the glass's.", "atoms_in_the_cell": {"Al": 17, "In": 11, "O": 56, "Zn": 14}, "structure": {"method": "A learned potential's quench, last relaxed in r²SCAN+rVV10 by our DFT code.", "cubic_cell_side_angstrom": 10.529, "positions_angstrom": {"Al": [[5.51, 0.53, 5.7], [4.94, 8.41, 6.93], [8.93, 1.69, 2.87], [4.14, 3.14, 5.14], [10.45, 4.63, 6.79], [7.92, 9.75, 4.07], [2.27, 8.97, 4.94], [7.47, 8.56, 9.23], [8.18, 3.95, 8.44], [3.67, 0.74, 3.24], [10.33, 8.76, 7.62], [7.67, 6.59, 3.41], [9.02, 7.02, 0.49], [2.08, 4.89, 4.56], [8.1, 10.08, 1.31], [9.95, 8.37, 4.97], [5.82, 2.46, 7.84]], "In": [[5.5, 8.4, 1.97], [3.56, 7.02, 9.97], [4.82, 6.15, 4.93], [0.64, 9.05, 10.33], [2.13, 6.91, 7.18], [1.63, 4.57, 9.97], [0.47, 1.97, 8.71], [9.5, 4.3, 1.13], [1.05, 1.79, 5.06], [1.62, 6.58, 2.15], [2.66, 10.36, 7.83]], "O": [[7.86, 6.93, 9.71], [3.5, 7.82, 5.51], [10.1, 3.31, 5.62], [9.01, 2.39, 8.07], [2.93, 5.57, 8.61], [0.02, 6.05, 0.55], [0.71, 5.05, 3.26], [8.8, 9.31, 8.35], [8.61, 3.48, 2.73], [8.02, 4.13, 10.2], [1.02, 5.66, 5.86], [5.32, 7.04, 0.44], [5.5, 3.91, 0.92], [8.57, 7.99, 3.94], [6.91, 9.68, 2.58], [3.18, 5.87, 3.48], [2.71, 2.78, 9.43], [4.74, 1.47, 4.42], [0.87, 3.99, 8.09], [3.31, 1.75, 1.82], [9.56, 7.58, 6.45], [0.66, 10.36, 8.71], [9.16, 10.38, 2.85], [9.29, 10.03, 5.4], [5.72, 1.84, 9.51], [1.15, 0.05, 1.14], [6.69, 1.23, 6.87], [2.5, 3.12, 4.37], [0.19, 1.82, 3.15], [4.41, 2.52, 6.8], [2.27, 8.07, 0.78], [5.94, 6.85, 3.29], [6.18, 9.04, 8.11], [7.87, 1.75, 4.37], [5.26, 4.11, 4.09], [9.32, 8.73, 0.74], [8.16, 1.37, 1.22], [0.7, 7.67, 8.71], [5.99, 7.02, 6.41], [3.46, 4.78, 5.9], [8.15, 6.14, 1.76], [3.59, 8.13, 8.15], [6.58, 9.72, 5.25], [0.91, 8.32, 3.87], [1.69, 1.54, 6.98], [4.01, 9.69, 2.51], [4.28, 10.1, 6.52], [0.36, 3.01, 0.25], [6.91, 9.59, 0.03], [6.59, 3.97, 7.82], [2.25, 0.1, 4.21], [7.96, 5.35, 4.64], [3.64, 10.44, 9.68], [1.28, 9.0, 6.43], [8.98, 5.18, 7.49], [2.87, 5.36, 0.89]], "Zn": [[7.03, 3.51, 3.99], [6.58, 5.54, 0.22], [5.52, 10.41, 9.44], [9.64, 4.5, 4.13], [1.38, 2.01, 1.58], [0.54, 10.12, 2.9], [6.93, 2.57, 0.39], [3.04, 10.11, 0.89], [3.01, 3.69, 7.65], [4.32, 4.75, 2.21], [7.74, 9.93, 6.86], [4.15, 2.52, 0.12], [8.52, 2.01, 6.19], [7.86, 6.43, 6.49]]}}, "density": {"method": "The volume that VASP's r²SCAN+rVV10 gave after the learned potential's quench.", "known_error": "It was 4% from the measured density (root mean square) in 45 oxide glasses and dense films.", "g_per_cm3": 5.03}, "thermal_conductivity": {"method": "Calculated by the harmonic theory of Allen and Feldman, in r²SCAN+rVV10 without spin, by our plane-wave PAW DFT code. That relaxed the cell's atoms again at its volume, to 0.003 eV/Å, and found its force constants by perturbation theory, at 500 eV and Γ. They were interpolated to 4×4×4 wavevectors, with the long-ranged forces of the Born charges. A mode's diffusivity sums its couplings to the others by the heat flux, and we gave that sum's delta function a Gaussian's standard deviation of 1.2 meV, which is four spacings of the lower half of the modes. The modes have Bose–Einstein statistics, and the structure is frozen at every temperature. Anharmonicity, the long free paths of sound waves, any electrons' heat and a film's interfaces are left out.", "known_error": "It usually reads low, and it failed its check on films. For about 55 bulk oxide glasses at room temperature, it gave a median 0.8 of the measured value, and 0.65 to 1.1 for eight in ten. About a quarter of those were measured as diffusivities, which we multiplied by our own heat capacities. For 19 oxide and nitride films the median was 0.8 too, but that range was 0.5 to 1.6, and it predicted the changes between one laboratory's films no better than assuming none. In–Zn and In–Ga–Zn oxides read 0.45 to 0.75, and no oxide of Hf or Zr could be checked. Other temperatures are nearly unchecked, and the cold values can be much lower still, as Si₃N₄'s was at 100 K.", "at_300_k_w_per_m_k": 0.848, "along_x_y_and_z_at_300_k_w_per_m_k": [0.857, 0.798, 0.888], "by_temperature_w_per_m_k": {"100 K": 0.42, "150 K": 0.582, "200 K": 0.701, "250 K": 0.787, "300 K": 0.848, "400 K": 0.924, "500 K": 0.968, "600 K": 0.993}}, "dielectric_response": {"method": "Perturbation theory in r²SCAN+rVV10 by our DFT code, on a shifted 2×2×2 mesh, with the ions' part from the harmonic modes at Γ. One soft mode can dominate that part in a cell.", "known_error": "These weren't themselves checked against measurements. In 356 oxide cells both constants were a median 2% above those of a method in VASP, whose static constant erred by about 25% against measured oxides. That one was 1.6 to 1.8 times too high for five of nine films with much La or Zr, and only 0.4 to 0.6 of the four highest measured constants, those of Nb₂O₅, SrTa₂O₆, LaLuO₃ and a bismuth borate.", "electronic_dielectric_constant": 3.62, "static_dielectric_constant": 12.8, "mean_born_charges_e": {"Al": 2.76, "In": 3.14, "O": -1.99, "Zn": 2.12}}, "run_times": ["r²SCAN+rVV10 relaxation, perturbation theory with a field and Allen–Feldman sums in our DFT code (98 atoms): 426 s on 16 vCPUs (AMD EPYC)."]}